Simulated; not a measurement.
{"formula": "Fe2CrBr8", "space_group": "Cm", "property": "magnetic ordering temperature, exchange couplings and magnons", "method": {"name": "r²SCAN+U+rVV10 (U = 2.5 eV on Fe and 1 eV on Cr) fit to collinear orders' energies, with a classical Monte Carlo", "program": "The DFT code and UppASD 6.0.2", "known_error": "On oxides and fluorides with a U it was mostly too low, and came within a quarter of the measured ordering temperature for 7 of 9 in our first test but only 1 of 11 in a second, where it gave 0.1 to 2 times the measured one, and it was far too high for a ferromagnetic iodide."}, "notes": ["The couplings are from the energies of collinear orders, with the relaxed crystal held. 20 runs were made, in cells of up to 44 atoms. The k-meshes have 12 to 18 points.", "The Curie–Weiss temperature is much rougher than an ordering temperature, and can have the wrong sign where couplings compete.", "With a U the couplings and magnons may still be too strong. Classical spins order too low, which can hide that in the temperature.", "An element's sites are numbered as they come in the structure.", "The remaining notes are on the crystal's structure and ground state.", "In our tests on five chlorides and bromides, the gap in r²SCAN with a U was up to 1.5 eV too narrow.", "r²SCAN+U+rVV10 can choose the wrong magnetic order, or give one to a crystal that really has none.", "With a U, an order of the d orbitals can distort a crystal far more than it really does."], "caution": "Some of these results are doubtful; see the notes after them.", "values": {"neel_temperature_K": null}, "structure": {"cell": {"a": 13.525, "b": 7.598, "c": 6.271, "beta": 90.87}, "sites": [["Fe", "2a", 0, 0, 0], ["Fe", "2a", 0.3347, 0, 0.1891], ["Cr", "2a", 0.164, 0, 0.5899], ["Br", "2a", 0.3238, 0, 0.7984], ["Br", "2a", 0.5012, 0, 0.2956], ["Br", "2a", 0.8367, 0, 0.8998], ["Br", "2a", 0.9979, 0, 0.3806], ["Br", "4b", 0.0886, 0.2352, 0.8324], ["Br", "4b", 0.2329, 0.2344, 0.3599]], "relaxed_in": "r²SCAN+U+rVV10 (U = 2.5 eV on Fe and 1 eV on Cr)", "starting_structure": "a calculated one from the Alexandria database"}, "ground_state": {"method": "r²SCAN+U+rVV10", "program": "dft", "energy_above_hull_meV_per_atom": 100, "magnetic_order": "antiferromagnetic"}, "notes_on_the_results": {"notes": ["The fit is too poor for any of the figures below to be given as a value. Such a misfit comes from couplings of more than two spins, from orbitals that are filled differently in different orders, or from longer couplings than could be fitted.", "They are fitted to E = −Σ J e·e over pairs of unit vectors, so a positive J favours parallel spins. There are 7 couplings, out to 6.3 Å, which take in those of longer bonds. Of the couplings, 4 are too small to tell from none, and taken as none. The fit has no separate term for 2 bonds within that reach, the shortest at 6.27 Å, so their couplings are either missing or taken in by others. The fit misses the energies by 1.7 meV per spin, where those energies span 22 meV per spin. The spins are Fe1 5.0, Fe2 4.0 and Cr 3.0 μB, by the orders' net moments.", "The chief couplings in meV, each with the first atom's number of such neighbours and how their spins lie: Fe1–Cr −12.4 (1 at 3.42 Å, opposed), −7.5 (1 at 4.28 Å, opposed); Fe2–Cr −5.7 (1 at 3.44 Å, opposed).", "All of one atom's couplings add up to: Fe1 +19.9, Fe2 +5.73, Cr +25.6 meV. In such a sum each counts as positive where it favours this order. In the model, parallel spins lie 17 meV per spin above this order, with the structure held.", "In the model this order is stable against every small turn, so no spiral, canting or other order lies lower.", "In a classical Monte Carlo (UppASD) it orders at 1.9 K, against 80 K in mean field. Its couplings of over a twentieth of the strongest join the spins only into chains. The Monte Carlo's figure then rests on what little holds the order together, and on the shape of the sample that was simulated, so it isn't given as a value. Whether and where the real crystal orders would also depend on quantum fluctuations and on the anisotropy, which is left out. The Curie–Weiss temperature is −57 K for these classical spins.", "Magnons, by UppASD's linear spin-wave theory without anisotropy: their band is 16 meV wide, and a softer mode lies below the long waves, so no speed is given for them.", "With the same couplings, quantum spins that all had one S would have mean-field and Curie–Weiss temperatures (S + 1)/S times as large as these classical ones. But the model's moments differ in size, and if the real spins do too, no such factor holds.", "The remaining notes are on the crystal's structure and ground state.", "The crystal's relaxation began in space group C2/m with 11 atoms in the primitive cell, and didn't keep that symmetry."]}, "run_times": {"this_property": ["r²SCAN+U+rVV10 single point, 20 runs (spin-polarised): from 13 s (22 atoms, 18 k-points) to 61 s (44 atoms, 12 k-points) on 16 vCPUs, summing to 11 min.", "UppASD, classical Heisenberg Monte Carlo temperature scan with the model's ground state and spin waves (6 spins and 6 couplings per cell, supercells of some thousands of spins): 41 s on 16 vCPUs (AMD EPYC).", "Together these used 3.2 vCPU-hours."]}}